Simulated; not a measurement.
{"formula": "Mn2RhGe", "space_group": "F-43m", "property": "orbital make-up of the electronic states", "method": {"name": "r²SCAN, with Löwdin's projections of the states", "program": "our DFT code", "known_error": "In our tests on 61 crystals, our DFT code and VASP agreed within 0.05 eV on a centre and 1 point on a share nine times in ten, but another choice of orbitals often changes a share by 10 to 60% of itself, and typically moves a centre by 0.1 eV, or by 0.3 for an early metal's d and 0.7 for a metal's p."}, "notes": ["Our DFT code projects the states on free atoms' orbitals, made orthogonal by Löwdin's method, and our own script averages over energy, so counts and shares are approximate.", "A shell's centre is the mean energy of the middle 80% of its filled states, over all its element's atoms, and its marks are the means around their 10% and 90% points. Its count includes its share of the bonds, so a formally empty shell has one too.", "Energies are from the Fermi level, and states are counted down to −12 eV, or −17 for Ge 4s and Ge 4p. A shell may have gaps between its marks, so its centre is a mean and needn't be a level. Weight in a distant band can pull a mark far out, and the centre too.", "Densities of states are of both spins, and are converged to about 5%, except beside narrow peaks and in dips. Those at the Fermi level are averaged over about 0.1 eV, so beside a steep edge they take in its tail.", "The rest of the states lies in shells that aren't named, such as most elements' outer s, or in no orbital, as between the atoms. Most metals' empty p shells aren't projected on, so their neighbours' counts and shares take in part of that weight.", "The remaining notes are on the crystal's structure and ground state.", "r²SCAN can give a metal moments that are too large, or that the real one lacks, and can choose the wrong order.", "r²SCAN's large moments on Mn made several metals' volumes over 5% too large in our tests."], "caution": "The crystal's structure or ground state is in some doubt; see the notes after the results.", "structure": {"cell": {"a": 6.07}, "sites": [["Mn", "4a", 0, 0, 0], ["Mn", "4c", 0.25, 0.25, 0.25], ["Rh", "4b", 0.5, 0.5, 0.5], ["Ge", "4d", 0.75, 0.75, 0.75]], "relaxed_in": "r²SCAN", "starting_structure": "a calculated one from the Open Quantum Materials Database"}, "values": {"filled_shells": {"Mn 3d": {"electrons_per_atom": 5.6, "centre_eV": -3.33, "lower_mark_eV": -5.0, "upper_mark_eV": -1.2}, "Rh 4d": {"electrons_per_atom": 8.5, "centre_eV": -2.99, "lower_mark_eV": -5.3, "upper_mark_eV": -1.0}, "Ge 4s": {"electrons_per_atom": 1.5, "centre_eV": -9.89, "lower_mark_eV": -11.0, "upper_mark_eV": -4.2}, "Ge 4p": {"electrons_per_atom": 3.3, "centre_eV": -4.3, "lower_mark_eV": -6.5, "upper_mark_eV": -0.9}}, "states_at_the_fermi_level_per_eV_per_atom": 0.41, "mean_states_per_eV_per_atom_in_ranges_from_the_fermi_level": {"−1.5 to 0 eV": 0.58, "−0.3 to 0 eV": 0.48, "0 to 0.3 eV": 0.39, "0 to 1.5 eV": 0.7}, "shares_at_the_fermi_level_percent": {"Mn 3d": 44, "Rh 4d": 25, "Ge 4p": 19, "Ge 4s": 3, "the rest": 9}, "states_at_the_fermi_level_per_eV_per_atom_of_its_element": {"Mn 3d": 0.36, "Rh 4d": 0.41, "Ge 4s": 0.043, "Ge 4p": 0.31}}, "ground_state": {"method": "r²SCAN", "program": "our DFT code", "energy_above_hull_meV_per_atom": 72, "magnetic_order": "ferrimagnetic", "kind_of_order_is_decided_in_this_method": false}, "notes_on_the_results": {"notes": ["Within 1.5 eV of the Fermi level the density of states, per eV and atom and averaged over about 0.1 eV, is highest (1.11) at +1.30 eV. Within 1.5 eV of the Fermi level it is lowest (0.31) at −1.30 eV.", "The remaining notes are on the crystal's structure and ground state.", "The magnetic order is undecided, since the lowest states are too close to rank with confidence."]}, "run_times": {"this_property": ["Our DFT code, r²SCAN single point with density of states (4 atoms, 10×10×10 k-mesh, 19×19×19 k-mesh for the density of states, spin-polarised): 56 s on 4 vCPUs (AMD EPYC)."]}}